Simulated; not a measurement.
{"property": "binding of a point defect to a dislocation", "host": "Si", "host_structure": "diamond-cubic", "dislocation": "90° Shockley partial", "burgers_vector": "1/6⟨112⟩, 2.22 Å long", "line": "⟨110⟩", "glide_plane": "{111}", "form": "glide set, with the double-period reconstruction", "defect": "interstitial Al", "series": ["Interstitials at the 90° Shockley partial (double period) in Si, by defect", "Interstitial Al at the dislocations of Si, by dislocation", "Interstitial Al at the 90° Shockley partial (double period) in diamond-cubic elements, by host"], "definition": "The defect's energy in the perfect crystal less that at its best place found at the core, each over the same cell without it, so that a positive value means attraction. The defect is defined by the atoms added and removed, and may take any shape. The main value has the Fermi level at the middle of each method's own gap, and on each side the charge that HSE06 makes stable there, among those found. The cores' own bands keep their filling.", "cell": "A periodic cell of 576 atoms, 15.4 Å long along the line, has two straight dislocations of opposite sign, joined by a ribbon of intrinsic stacking fault. Each lies 19 Å from the nearest other, and the cell was strained to cancel its mean stress, except along the line. One dislocation takes the defect.", "method": "Plane-wave PAW DFT in our DFT code, at 0 K, with no vibrations or spin–orbit coupling. Every run has a cutoff of 330 eV (the middle of its fade, and below the program's default for many elements) and Gaussian smearing of 0.01 eV. r²SCAN relaxed the structures, at its own lattice. The values in HSE06 and a dielectric-dependent r²SCAN hybrid (8.5% exact exchange, which is 1/ε∞ in r²SCAN) are single points on those. Each supercell's energy follows our DFT code's search for lower electronic states, magnetic ones included. The reference is a perfect supercell of 576 atoms with the same length along the line. Forces are under 0.02 eV/Å, at the k-point (¼, ¼, ¼). Charged cells have Kumagai and Oba's correction, with r²SCAN's static permittivity (a mean of 11.7), and the two cells are aligned by the potential at the atoms farthest from the cores. A charge counts only where our own test finds its carriers bound to the defect, and not spread through the cell or along a core. A carrier that only a hybrid's own relaxation would trap is missed.", "search": "At the core the learned potential PET-MAD made 96 relaxations, from unlike hollows and other places and from random leaps. At each charge of the main search another learned potential relaxed 76 starts. In 120 more in all, the interstitial had changed places with a near atom. DFT relaxed 16 structures: the lowest of those, and at other charges its own lowest. The perfect crystal was searched likewise, with 13 in DFT.", "known_errors": "This kind of calculation missed its small check against measurements. In Si, r²SCAN binds neutral O 44% and neutral B 90% more strongly than measured, and neutral Au 53% more weakly, though measurements average over sites. A weaker check of sites, mostly against images of nitride alloys, passed with 9 of 10: in eight cases in GaN, AlN and diamond (four from one experiment) r²SCAN puts the solute on the observed side of the core, as its size alone would, and in GaN it picks the dislocation that gathers more Al, but not the one that gathers more Mg. Binding energies in other hosts, and the charge levels, are unchecked. In 15 repeats, a cell with 1.8 times the atoms changed r²SCAN's binding by 0.025 eV (3%) on average, and by up to 0.08 eV (20%) for a charged dopant in GaAs. In 5, a longer line changed it by 0.016 eV (1%) on average. In 29 random cases, two searches from different seeds, one twice as wide and neither with exchanges of atoms, gave main values within 0.05 eV in 25. For a vacancy and an interstitial in SiC they differed by 0.6 and 0.7 eV (19 and 66%). In 6 cases the energy at some charge differed by over 0.1 eV, so the other charges and the levels are less sure. On 67 bindings in 14 semiconductors, r²SCAN in VASP differed by 0.024 eV (2%) on average, and at most by 0.18 eV (43%), for Cu in InP. That leaves out five in which VASP ended in another spin state, and those in which it gave no value. In 58 tests of r²SCAN, PBEsol and RPBE on small cells, these settings gave forces within 0.5% of those at 600 eV with the default cores.", "charge": {"at_the_core": 1, "in_the_perfect_crystal": 1}, "binding_energy_eV": {"r²SCAN": 1.08, "HSE06": 1.22, "dielectric-dependent r²SCAN hybrid": 1.12}, "agreement": "All find attraction. They span 0.14 eV, or 12% of their mean size.", "by_charge": {"+3": {"r²SCAN at the core": "leaves holes in a band", "r²SCAN in the perfect crystal": "leaves holes in a band"}, "+2": {"r²SCAN at the core": "not calculated", "r²SCAN in the perfect crystal": "10 Si at 2.48–2.77 Å, 1.0 μB"}, "+1": {"r²SCAN at the core": "10 Si at 2.64–3.09 Å, 0.0 μB", "r²SCAN in the perfect crystal": "10 Si at 2.48–2.77 Å, 0.0 μB", "binding_eV": {"r²SCAN": 1.08, "HSE06": 1.22}}, "0": {"r²SCAN at the core": "10 Si at 2.59–3.22 Å, 1.0 μB, but not stable while the clean core is neutral, so the core itself may hold these carriers", "r²SCAN in the perfect crystal": "7 Si at 2.37–2.84 Å, 1.0 μB, and metastable, as freeing carriers to a band gains 0.63 eV"}, "−1": {"r²SCAN at the core": "5 Si at 2.47–2.61 Å, 0.0 μB, but not stable while the clean core is neutral, so the core itself may hold these carriers", "r²SCAN in the perfect crystal": "7 Si at 2.39–2.76 Å, 0.0 μB, and metastable, as freeing carriers to a band gains 0.60 eV"}, "−3": {"r²SCAN at the core": "leaves electrons in a band", "r²SCAN in the perfect crystal": "not calculated"}}, "charge_levels": {"about": "Transitions between the charges that count, in eV above the perfect crystal's valence edge, so with no shallow, hydrogen-like ones. HSE06 has only the charges that r²SCAN makes stable in or near its gap, at the core or in the crystal. The core's are given only within the window in which the clean core stays neutral, as judged by the clean array's bands and by opening a bond to trap two carriers.", "r²SCAN": {"crystal's_gap": 0.77, "in_the_perfect_crystal": "none found", "window": [0.07, 0.59], "at_the_core": "none found", "binding_eV_with_the_Fermi_level_at_the_window's_ends": [1.08, 1.08]}, "HSE06": {"crystal's_gap": 1.15, "in_the_perfect_crystal": {"+2/+1": 0.22}, "window": [0.09, 0.97], "at_the_core": "none found", "binding_eV_with_the_Fermi_level_at_the_window's_ends": [1.09, 1.24]}}, "by_place": {"about": "r²SCAN's binding at each unlike place that it relaxed, with the charge +1 there and in the perfect crystal.", "columns": ["x from the core's middle (Å)", "y", "the clean site's volume (% over the crystal's)", "nearest atoms", "binding (eV)"], "rows": [[1.4, 1.2, 3.4, "10 Si at 2.64–3.09 Å", 1.08], [-1.4, 1.0, 3.1, "10 Si at 2.60–3.16 Å", 0.89], [4.3, 0.4, 1.6, "5 Si at 2.37–2.68 Å", 0.7], [-2.1, 1.8, 4.5, "10 Si at 2.50–3.12 Å", 0.68], [-1.4, -0.8, 0.2, "9 Si at 2.49–3.11 Å", 0.55]]}, "structures_in_r²SCAN": {"about": "Of the main states. Atoms are given in Å from the guest, with z along the line, and at the core y normal to {111}. The crystal's nearest neighbours are 2.36 Å apart. An interstitial's clean site is the six nearest atoms of the clean cell. A Löwdin charge depends on its basis, and suits only a comparison of the two places.", "clean_core": {"period_ang": 7.7, "in_7.70_ang_of_line": {"rings_of_3_4_5_or_7_atoms": {"5": 4, "7": 8}, "atoms_without_their_four_usual_neighbours": {}}, "shortest_and_longest_bonds_ang": {"Si–Si": [2.31, 2.46]}, "least_and_greatest_bond_angle_deg": [94, 134]}, "at_the_core": {"ang_from_the_core's_middle": 1.8, "side": "away from the extra half-plane (stretched)", "clean_site's_Voronoi_volume_percent_over_the_crystal's": 3.4, "electron's_potential_energy_at_the_clean_site_over_the_far_atoms'_eV": -0.16, "nearest_atoms": "10 Si at 2.64–3.09 Å", "host_atoms_that_moved_over_0.3_bonds": 0, "Lowdin_charge_e": 0.23, "moment_added_to_the_cell_muB": 0.0, "charge_correction_eV": 0.06, "atoms": ["Al 0.00 0.00 0.00", "Si 2.53 -0.74 0.00", "Si -0.65 -0.73 2.50", "Si -2.15 -0.76 -1.43", "Si 2.13 1.65 0.13", "Si -1.48 1.58 -1.68", "Si -2.02 -1.72 0.84", "Si -1.21 1.59 2.17", "Si 1.45 -1.64 -2.00", "Si 1.58 -1.51 2.02", "Si 0.89 2.35 -1.80", "Si 1.01 2.45 2.10", "Si -2.55 2.34 0.27", "Si -0.77 -1.69 -3.06", "Si -1.41 -3.96 0.33"]}, "in_the_perfect_crystal": {"nearest_atoms": "10 Si at 2.48–2.77 Å", "host_atoms_that_moved_over_0.3_bonds": 0, "Lowdin_charge_e": 0.24, "moment_added_to_the_cell_muB": 0.0, "charge_correction_eV": 0.07, "atoms": ["Al 0.00 0.00 0.00", "Si 1.17 -0.83 2.02", "Si 1.17 -0.83 -2.02", "Si -2.34 -0.83 0.00", "Si 0.00 2.48 0.00", "Si -2.25 1.59 0.00", "Si 1.13 1.59 1.95", "Si -1.13 -1.60 1.95", "Si -1.13 -1.60 -1.95", "Si 1.13 1.59 -1.95", "Si 2.26 -1.60 0.00"]}}, "run_times": ["r²SCAN relaxation of the host alone in the dipole's cell, with a search for lower electronic states, in our DFT code (576 atoms): 339 s on 32 vCPUs (AMD EPYC).", "a search of a defect's sites and shapes, with the learned potential PET-MAD, 2 runs (576 atoms): 338 to 807 s each on 16 vCPUs (AMD EPYC).", "r²SCAN relaxation of the defect in the dipole's cell, with a search for lower electronic states, in our DFT code, 16 runs (577 atoms): 339 to 1,601 s each on 32 vCPUs (AMD EPYC, Intel Xeon).", "relaxations with a learned potential, and not DFT, 14 runs (577 atoms): 8 to 19 s each on one shared H100.", "r²SCAN relaxation of the host after the guest has left, in the dipole's cell, with a search for lower electronic states, in our DFT code (576 atoms): 836 s on 32 vCPUs (AMD EPYC).", "HSE06 single point of the defect in the dipole's cell, with a search for lower electronic states, in our DFT code, 2 runs (577 atoms): 46 s each on one H100.", "HSE06 single point of the host alone in the dipole's cell, with a search for lower electronic states, in our DFT code (576 atoms): 44 s on one H200.", "r²SCAN relaxation of carriers that the clean core traps, in the dipole's cell, with a search for lower electronic states, in our DFT code, 2 runs (576 atoms): 328 to 339 s each on 32 vCPUs (AMD EPYC).", "dielectric-dependent r²SCAN hybrid single point of the defect in the dipole's cell, with a search for lower electronic states, in our DFT code (577 atoms): 59 s on one H100.", "dielectric-dependent r²SCAN hybrid single point of the host alone in the dipole's cell, with a search for lower electronic states, in our DFT code (576 atoms): 54 s on one H200.", "r²SCAN relaxation of the host alone in the perfect supercell, with a search for lower electronic states, in our DFT code (576 atoms): 321 s on 32 vCPUs (AMD EPYC).", "r²SCAN relaxation of the defect in the perfect supercell, with a search for lower electronic states, in our DFT code, 13 runs (577 atoms): 308 to 3,006 s each on 32 vCPUs (AMD EPYC).", "HSE06 single point of the defect in the perfect supercell, with a search for lower electronic states, in our DFT code, 3 runs (577 atoms): 42 to 51 s each on one H200.", "HSE06 single point of the host alone in the perfect supercell, with a search for lower electronic states, in our DFT code (576 atoms): 47 s on one H100.", "dielectric-dependent r²SCAN hybrid single point of the defect in the perfect supercell, with a search for lower electronic states, in our DFT code (577 atoms): 55 s on one H200.", "dielectric-dependent r²SCAN hybrid single point of the host alone in the perfect supercell, with a search for lower electronic states, in our DFT code (576 atoms): 56 s on one H200."]}